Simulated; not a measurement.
{"formula": "CuPd3F9", "space_group": "Cc", "property": "magnetic ground state among collinear orders", "method": {"name": "r²SCAN+U (U = 3 eV on Cu)", "program": "dft", "known_error": "It can choose the wrong order, or give one to a crystal that really has none, and on three antiferromagnets of divalent Cu in our tests, r²SCAN with a U made the strongest coupling 1.3 to 1.9 times the measured one. Its competing phases and elements may have used any of our builds. Put on one zero, their energies agreed within 0.13 meV per atom in nine of ten, but about one magnetic run in fifty ended in another state."}, "notes": ["The moments are spins alone, and a site's is that within a sphere whose radius is about 0.4 of its atom's shortest bond.", "A label such as Pd1 counts that element's sites, in the structure's order.", "Where Cu is beyond divalent, the gap and the moments can be false: r²SCAN with a U gave both to LaCuO₃, whose films are paramagnetic metals (Wang et al., arXiv:2504.07369, 2025)."], "caution": "Some of these results are doubtful; see the notes after them.", "structure": {"cell": {"a": 10.503, "b": 7.249, "c": 10.279, "beta": 103.6}, "sites": [["Cu", "4a", 0, 0.0173, 0], ["Pd", "4a", 0.0084, 0.3334, 0.2431], ["Pd", "4a", 0.1965, 0.2543, 0.8118], ["Pd", "4a", 0.3609, 0.2908, 0.1721], ["F", "4a", 0.0542, 0.1571, 0.6584], ["F", "4a", 0.0692, 0.1379, 0.3865], ["F", "4a", 0.0915, 0.4601, 0.8611], ["F", "4a", 0.173, 0.2465, 0.1619], ["F", "4a", 0.3185, 0.0711, 0.7786], ["F", "4a", 0.3312, 0.3245, 0.9704], ["F", "4a", 0.4102, 0.3138, 0.3702], ["F", "4a", 0.4161, 0.3618, 0.6222], ["F", "4a", 0.4624, 0.0044, 0.1015]], "relaxed_in": "r²SCAN+U (U = 3 eV on Cu)", "starting_structure": "a calculated one from the Alexandria database"}, "values": {"magnetic_order": "antiferromagnetic", "kind_of_order_is_decided_in_this_method": true, "net_moment_μB_per_formula_unit": 0.0, "site_moments_μB": {"Cu": [0.76, -0.76], "Pd1": [0.54, -0.54], "Pd3": [0.04, -0.04], "F2": [0.04, -0.04], "F4": [0.05, -0.05], "F5": [0.1, -0.1]}, "list_of_orders": [{"order": "the ground state's order (spins opposed in all of the Cu–Pd1 pairs at 3.36 Å, none at 3.69 Å and all at 5.31 Å)", "energy_meV_per_magnetic_atom": -7.2}, {"order": "spins opposed in none of the Cu–Pd1 pairs at 3.36 Å, all at 3.69 Å and all at 5.31 Å", "energy_meV_per_magnetic_atom": -5.0}, {"order": "spins opposed in none of the Cu–Pd1 pairs at 3.36 Å, none at 3.69 Å and all at 5.31 Å", "energy_meV_per_magnetic_atom": -3.8}, {"order": "spins opposed in all of the Cu–Pd1 pairs at 3.36 Å, all at 3.69 Å and all at 5.31 Å", "energy_meV_per_magnetic_atom": -2.5}, {"order": "parallel spins", "energy_meV_per_magnetic_atom": 0}]}, "ground_state": {"method": "r²SCAN+U", "program": "dft", "energy_above_hull_meV_per_atom": 140}, "notes_on_the_results": {"notes": ["By their coarse meshes of k-points, the list's energies can be several meV off.", "Spins are opposed in all of the Cu–Pd1 pairs at 3.38 Å and in none at 3.68 Å. The spins form (1 0 −1) layers 1.9 to 2.2 Å apart, two up and two down.", "This is the lowest state found from 12 collinear starts. The list's distances and energies, per magnetic atom, are from rougher runs with fewer k-points, on the structure relaxed from parallel spins. With the two compared states relaxed and with the full k-points, this state lies 8.7 meV per magnetic atom below parallel spins. The list leaves out further states, from −2.1 up. The atoms that count as magnetic here are all of the Cu and 1/3 of the Pd.", "The electrons with a U may settle in several states, and this is the lowest that a search found in this cell.", "The crystal has moments on Pd, which has no U, and in our tests on such compounds the gap in r²SCAN+U was typically a third of HSE06's."]}}